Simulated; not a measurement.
{"formula": "InRuO4", "space_group": "P2_1/c", "property": "infrared spectrum", "method": {"name": "r²SCAN, from the harmonic vibrations at Γ and the Born charges, with those charges from Berry phases, and with the electronic permittivity in HSE06", "program": "dft", "known_error": "In our tests of r²SCAN on 200 measured infrared and Raman lines of 41 crystals, half of the frequencies were within 1.6% and nine in ten within 7%, soft ones worst, but no intensity was compared with a measurement; none of those tests was on a magnet."}, "notes": ["In our tests HSE06's electronic permittivity was 5% below the measured one in MnO, and 7 to 25% below PBEsol+U's in four oxides.", "By symmetry, the optical modes are 6Ag + 6Bg, seen in Raman spectra alone; and 11Au + 10Bu, seen in infrared spectra alone.", "Only a few kinds of bond are examined in naming a mode's motion, so it may also stretch others.", "The lines are at their harmonic, transverse frequencies. Stability away from Γ wasn't calculated. Intensities are areas, averaged over directions and for a mole of the formula as it's written. A relative one has the largest as 100, and is null where symmetry forbids the line. Brackets give the direction of the field that is absorbed. Only the main shares of the kinetic energy are given.", "The remaining notes are on the crystal's structure and ground state.", "r²SCAN can choose the wrong magnetic order, or give one to a crystal that really has none."], "caution": "The crystal's structure or ground state is in some doubt; see the notes after the results.", "values": {"infrared_active_lines": 21, "strongest_line_cm-1": 439, "its_intensity_km_per_mol": 2260, "total_intensity_km_per_mol": 10958, "highest_polar_longitudinal_frequency_cm-1": 779, "lines": [{"frequency_cm-1": 101, "symmetry": "Au (∥ b)", "relative_intensity": 0, "raman_active": false, "kinetic_energy": "In 80%, Ru 16%"}, {"frequency_cm-1": 101, "symmetry": "Bu (⊥ b)", "relative_intensity": 2, "raman_active": false, "kinetic_energy": "In 63%, Ru 28%"}, {"frequency_cm-1": 112, "symmetry": "Ag", "relative_intensity": null, "raman_active": true, "kinetic_energy": "O 100%"}, {"frequency_cm-1": 141, "symmetry": "Au (∥ b)", "relative_intensity": 0, "raman_active": false, "kinetic_energy": "In 60%, Ru 31%"}, {"frequency_cm-1": 148, "symmetry": "Au (∥ b)", "relative_intensity": 2, "raman_active": false, "kinetic_energy": "In 50%, Ru 42%"}, {"frequency_cm-1": 148, "symmetry": "Bu (⊥ b)", "relative_intensity": 1, "raman_active": false, "kinetic_energy": "In 66%, Ru 29%"}, {"frequency_cm-1": 224, "symmetry": "Au (∥ b)", "relative_intensity": 2, "raman_active": false, "kinetic_energy": "O 71%, Ru 17%"}, {"frequency_cm-1": 227, "symmetry": "Bu (⊥ b)", "relative_intensity": 25, "raman_active": false, "kinetic_energy": "O 66%, In 18%, Ru 16%"}, {"frequency_cm-1": 257, "symmetry": "Ag", "relative_intensity": null, "raman_active": true, "kinetic_energy": "O 100%"}, {"frequency_cm-1": 259, "symmetry": "Bg", "relative_intensity": null, "raman_active": true, "kinetic_energy": "O 100%"}, {"frequency_cm-1": 276, "symmetry": "Au (∥ b)", "relative_intensity": 51, "raman_active": false, "kinetic_energy": "O 46%, In 29%, Ru 26%"}, {"frequency_cm-1": 280, "symmetry": "Bu (⊥ b)", "relative_intensity": 11, "raman_active": false, "kinetic_energy": "Ru 43%, In 31%, O 26%"}, {"frequency_cm-1": 290, "symmetry": "Bu (⊥ b)", "relative_intensity": 34, "raman_active": false, "kinetic_energy": "Ru 38%, O 35%, In 27%"}, {"frequency_cm-1": 315, "symmetry": "Au (∥ b)", "relative_intensity": 4, "raman_active": false, "kinetic_energy": "O 62%, Ru 34%"}, {"frequency_cm-1": 325, "symmetry": "Bu (⊥ b)", "relative_intensity": 32, "raman_active": false, "kinetic_energy": "O 72%, Ru 25%"}, {"frequency_cm-1": 333, "symmetry": "Au (∥ b)", "relative_intensity": 0, "raman_active": false, "kinetic_energy": "Ru 75%, In 16%"}, {"frequency_cm-1": 364, "symmetry": "Bg", "relative_intensity": null, "raman_active": true, "kinetic_energy": "O 100%"}, {"frequency_cm-1": 395, "symmetry": "Bg", "relative_intensity": null, "raman_active": true, "kinetic_energy": "O 100%"}, {"frequency_cm-1": 397, "symmetry": "Ag", "relative_intensity": null, "raman_active": true, "kinetic_energy": "O 100%"}, {"frequency_cm-1": 439, "symmetry": "Bu (⊥ b)", "relative_intensity": 100, "raman_active": false, "kinetic_energy": "O 66%, Ru 29%", "motion": "stretches Ru–O"}, {"frequency_cm-1": 449, "symmetry": "Au (∥ b)", "relative_intensity": 0, "raman_active": false, "kinetic_energy": "O 97%"}, {"frequency_cm-1": 473, "symmetry": "Bu (⊥ b)", "relative_intensity": 0, "raman_active": false, "kinetic_energy": "O 91%"}, {"frequency_cm-1": 475, "symmetry": "Ag", "relative_intensity": null, "raman_active": true, "kinetic_energy": "O 100%"}, {"frequency_cm-1": 507, "symmetry": "Au (∥ b)", "relative_intensity": 71, "raman_active": false, "kinetic_energy": "O 94%", "motion": "stretches Ru–O"}, {"frequency_cm-1": 529, "symmetry": "Bu (⊥ b)", "relative_intensity": 80, "raman_active": false, "kinetic_energy": "O 92%", "motion": "stretches Ru–O"}, {"frequency_cm-1": 533, "symmetry": "Bg", "relative_intensity": null, "raman_active": true, "kinetic_energy": "O 100%"}, {"frequency_cm-1": 557, "symmetry": "Au (∥ b)", "relative_intensity": 28, "raman_active": false, "kinetic_energy": "O 86%", "motion": "stretches Ru–O"}, {"frequency_cm-1": 615, "symmetry": "Bg", "relative_intensity": null, "raman_active": true, "kinetic_energy": "O 100%", "motion": "stretches Ru–O"}, {"frequency_cm-1": 622, "symmetry": "Ag", "relative_intensity": null, "raman_active": true, "kinetic_energy": "O 100%", "motion": "stretches Ru–O"}, {"frequency_cm-1": 635, "symmetry": "Bu (⊥ b)", "relative_intensity": 37, "raman_active": false, "kinetic_energy": "O 92%", "motion": "stretches Ru–O"}, {"frequency_cm-1": 638, "symmetry": "Au (∥ b)", "relative_intensity": 4, "raman_active": false, "kinetic_energy": "O 92%", "motion": "stretches Ru–O"}, {"frequency_cm-1": 696, "symmetry": "Ag", "relative_intensity": null, "raman_active": true, "kinetic_energy": "O 100%", "motion": "stretches Ru–O"}, {"frequency_cm-1": 748, "symmetry": "Bg", "relative_intensity": null, "raman_active": true, "kinetic_energy": "O 100%", "motion": "stretches Ru–O"}]}, "structure": {"cell": {"a": 5.678, "b": 4.74, "c": 5.579, "beta": 110.56}, "sites": [["In", "2a", 0, 0, 0], ["Ru", "2d", 0.5, 0, 0.5], ["O", "4e", 0.1721, 0.1656, 0.377], ["O", "4e", 0.3704, 0.7123, 0.679]], "relaxed_in": "r²SCAN", "starting_structure": "a calculated one from the Alexandria database"}, "ground_state": {"method": "r²SCAN", "program": "dft", "energy_above_hull_meV_per_atom": 5, "magnetic_order": "antiferromagnetic"}, "notes_on_the_results": {"notes": ["The Born charges, as means over directions and each element's atoms, are 3.95 for In, 7.64 for Ru and −2.90 for O. A line's dipole needn't follow from the mean Born charges, since their principal values run from 2.20 to 5.57 for In, from 6.02 to 9.05 for Ru and from −6.27 to −1.22 for O.", "The remaining notes are on the crystal's structure and ground state.", "Without a U, the gap in r²SCAN of a compound with moments on an open d shell can be several times too narrow.", "The ground state leaves out spin–orbit coupling, which is strong on Ru, and can change or remove the moments, and with them the order and any gap."]}, "run_times": {"this_property": ["r²SCAN finite-difference Γ-point phonons with their ground state (24 atoms, 144 k-points, spin-polarised): 32 min on 16 vCPUs (AMD EPYC).", "r²SCAN single point with Berry-phase polarisation, 19 runs (24 atoms, 224 k-points, spin-polarised): 2.6 to 5.3 min each on 16 vCPUs (AMD EPYC), summing to 87 min.", "HSE06 single point (24 atoms, 32 k-points, spin-polarised): 55 s on 16 vCPUs (AMD EPYC).", "HSE06 DFPT permittivity and Born charges with their ground state (24 atoms, 32 k-points, spin-polarised): 42 min on 32 vCPUs (AMD EPYC).", "Together these used 55 vCPU-hours."]}}